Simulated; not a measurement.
{"formula": "Y2AlGe3", "space_group": "Pnma", "property": "surface energy and work function", "of": {"face": "(0 0 1)", "terminations": ["Y, with Al at 0.42 Å beneath it as cut", "Ge, with Ge at 0.16 Å and Y at 0.45 Å beneath it as cut"]}, "method": {"name": "r²SCAN on a slab", "program": "dft", "known_error": "In our r²SCAN tests, work functions were 0.2 eV too low on average and up to 0.7 (37 faces of 16 crystals), and five elements' mean surface energies within 21% of measurement; compounds' are untested."}, "notes": ["The surface stress is rough: in our test on one face of a metal, it went from 0.8 to 1.9 N/m with the mesh and the thickness.", "The cut breaks 17.5 Y–Ge (2.96 to 3.06 Å), 7.0 Y–Al (3.37 Å) and 3.5 Al–Ge (2.55 Å) bonds per nm², for the two new faces together.", "The slab's two sides differ, so its energy and stress are their means, and any pair of numbers is in the order of the terminations.", "The slab is bare and stoichiometric. A learned potential (PET-OMat) chose its cut and starting positions, from which r²SCAN relaxed it, with its middle held. A reconstruction may have been missed, and no other thickness was tried."], "structure": {"cell": {"a": 6.803, "b": 4.21, "c": 17.692}, "sites": [["Y", "4c", 0.1751, 0.25, 0.203], ["Y", "4c", 0.1661, 0.25, 0.4137], ["Al", "4c", 0.4484, 0.25, 0.5622], ["Ge", "4c", 0.0267, 0.25, 0.6774], ["Ge", "4c", 0.1374, 0.25, 0.8136], ["Ge", "4c", 0.2475, 0.25, 0.0332]], "relaxed_in": "r²SCAN", "starting_structure": "a calculated one from the Materials Project", "slab": {"atoms": 24, "thickness_A": 17.7, "surface_cell": {"a": 4.21, "b": 6.8, "gamma": 90.0}}}, "values": {"mean_surface_energy_J_per_m2": 0.97, "work_function_eV": [3.19, 4.02], "mean_tensile_surface_stress_averaged_over_directions_N_per_m": 2.0, "outer_atoms_move_out_from_slab_middle_A": [{"Y": -0.26}, {"Ge": 0.01}]}, "ground_state": {"method": "r²SCAN", "program": "dft", "energy_above_hull_meV_per_atom": 6, "magnetic_order": "none"}, "notes_on_the_results": {"notes": ["Another cut of this face gives 1.0 J/m²."]}, "run_times": {"this_property": ["The learned potential PET-OMat, first guess at the structure, which DFT may not use (24 atoms): 9 s on 4 vCPUs (AMD EPYC).", "The learned potential PET-OMat, screening and relaxations of candidate slabs, 3 runs (at most 112 atoms): from 66 s (1 face) to 5.3 min (14 faces) on 16 vCPUs (AMD EPYC), summing to 8.0 min.", "r²SCAN relaxation in a fixed cell, 2 runs (48 atoms, cell with vacuum, 6 steps): 67 s (18 k-points) and 74 s (27 k-points) on 16 vCPUs (AMD EPYC).", "r²SCAN relaxation in a fixed cell (48 atoms, 27 k-points, cell with vacuum, 7 steps): 7 s on one H100 GPU.", "r²SCAN relaxation in a fixed cell (24 atoms, 54 k-points, cell with vacuum, 7 steps): 2.2 min on 4 vCPUs (AMD EPYC 9R45).", "r²SCAN single point, 3 runs: from 43 s (24 atoms, 520 k-points) to 2.3 min (48 atoms, 52 k-points, cell with vacuum) on 16 vCPUs (AMD EPYC), summing to 4.2 min.", "r²SCAN single point, 4 runs: from 1.9 min (48 atoms, 39 k-points, cell with vacuum) to 3.4 min (24 atoms, 104 k-points, cell with vacuum) on 4 vCPUs (Intel Xeon), summing to 10 min.", "r²SCAN relaxation in a fixed cell, 2 runs (cell with vacuum): 22 s (24 atoms, 54 k-points, 6 steps) and 59 s (48 atoms, 18 k-points, 7 steps) on 16 vCPUs (AMD EPYC).", "r²SCAN single point, 2 runs (cell with vacuum): 41 s (24 atoms, 104 k-points) and 54 s (48 atoms, 39 k-points) on 16 vCPUs (AMD EPYC).", "Together these used 5.5 vCPU-hours and 7 s of an H100.", "These runs were for 6 cuts of its faces together."]}}